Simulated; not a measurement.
{"formula": "LiTl2AlF6", "space_group": "Fm-3m", "property": "orbital make-up of the electronic states", "method": {"name": "r²SCAN, with Löwdin's projections of the states", "program": "our DFT code", "known_error": "In our tests on 61 crystals, our DFT code and VASP agreed within 0.05 eV on a centre and 1 point on a share nine times in ten, but another choice of orbitals often changes a share by 10 to 60% of itself, and typically moves a centre by 0.1 eV, or by 0.3 for an early metal's d and 0.7 for a metal's p."}, "notes": ["Our DFT code projects the states on free atoms' orbitals, made orthogonal by Löwdin's method, and our own script averages over energy, so counts and shares are approximate.", "A shell's centre is the mean energy of the middle 80% of its filled states, over all its element's atoms, and its marks are the means around their 10% and 90% points. Its count includes its share of the bonds, so a formally empty shell has one too.", "What a shell has below the lowest energy that is counted, as in the 2s bands of N, O and F, is left out, so its count can be short.", "Energies are from the valence-band top, and states are counted down to −12 eV, or −17 for Tl 6s. A shell may have gaps between its marks, so its centre is a mean and needn't be a level. Weight in a distant band can pull a mark far out, and the centre too.", "The shares of the highest filled and the lowest empty state are means over any states that are degenerate with them. Those within 0.3 eV can differ, since a flatter band nearby can outweigh that state.", "The rest of the states lies in shells that aren't named, such as most elements' outer s, or in no orbital, as between the atoms. Most metals' empty p shells aren't projected on, so their neighbours' counts and shares take in part of that weight.", "These states are calculated without spin–orbit coupling, which would split Tl 6p.", "The remaining notes are on the crystal's structure and ground state.", "Without spin–orbit coupling, the gap in r²SCAN of a halide of Tl or Pb is typically about 10% too narrow.", "With spin–orbit coupling a gap in r²SCAN is usually too narrow, so it needn't be nearer the real one than the gap without."], "caution": "The crystal's structure or ground state is in some doubt; see the notes after the results.", "values": {"filled_shells": {"Tl 6s": {"electrons_per_atom": 1.8, "centre_eV": -1.66, "lower_mark_eV": -5.1, "upper_mark_eV": -0.1}, "Tl 6p": {"electrons_per_atom": 0.4, "centre_eV": -3.69, "lower_mark_eV": -4.8, "upper_mark_eV": -1.9}, "Al 3p": {"electrons_per_atom": 0.6, "centre_eV": -4.83, "lower_mark_eV": -5.1, "upper_mark_eV": -3.9}, "F 2p": {"electrons_per_atom": 5.7, "centre_eV": -3.39, "lower_mark_eV": -5.1, "upper_mark_eV": -2.0}}, "shares_within_0.3_eV_of_the_valence_band_top_percent": {"Tl 6s": 61, "F 2p": 37, "Tl 6p": 1, "Al 3p": 1, "the rest": 1}, "shares_within_0.3_eV_of_the_conduction_band_bottom_percent": {"Tl 6p": 81, "F 2p": 5, "Tl 6s": 1, "the rest": 14}, "shares_of_the_highest_filled_state_percent": {"Tl 6s": 53, "F 2p": 44, "Al 3p": 2, "the rest": 1}, "shares_of_the_lowest_empty_state_percent": {"Tl 6p": 81, "F 2p": 4, "the rest": 15}}, "structure": {"cell": {"a": 8.141}, "sites": [["Li", "4a", 0, 0, 0], ["Tl", "8c", 0.25, 0.25, 0.25], ["Al", "4b", 0.5, 0.5, 0.5], ["F", "24e", 0.2745, 0, 0]], "relaxed_in": "r²SCAN", "starting_structure": "a calculated one from the Alexandria database"}, "ground_state": {"method": "r²SCAN", "program": "our DFT code", "energy_above_hull_meV_per_atom": 21, "magnetic_order": "none"}, "notes_on_the_results": {"notes": ["The remaining notes are on the crystal's structure and ground state.", "The crystal lies 21 meV per atom above another structure of this formula, one from our own calculations in space group R-3m."]}, "run_times": {"this_property": ["Our DFT code, r²SCAN single point with density of states (10 atoms, 6×6×6 k-mesh, 12×12×12 k-mesh for the density of states): 6 s on 16 vCPUs (AMD EPYC)."]}}